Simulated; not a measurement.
{"title": "On bare wurtzite ZnO(10-10), one Zn atom takes 2 Cl and then 2 N₂H₄", "sort": "ligand addition", "process": "A model of a step in thermal atomic layer etching. Materials and reagents are varied systematically, so this pair needn't be a known or workable etch.", "surface": "bare wurtzite ZnO(10-10). The reacting atom is one of the top Zn atoms, chosen for its low coordination. It starts with 3 O as neighbours.", "notation": "Each energy is that of its equation's right side less the left, so it's negative where energy is released. What isn't in square brackets is a gas.", "series": [{"series": "On oxides, a metal atom takes 2 Cl and then 2 N₂H₄", "what_changes": "the surface", "here": "bare wurtzite ZnO(10-10)"}, {"series": "On bare wurtzite ZnO(10-10), one Zn atom takes 2 Cl and then 2 of a neutral base", "what_changes": "the ligand", "here": "N₂H₄"}, {"series": "On bare wurtzite ZnO(10-10), one Zn atom takes 2 Cl and then one N₂H₄ after another", "what_changes": "their number", "here": 2}], "method": {"slab": "The slab was cut from the bulk crystal, with 4 bilayers, of which the lowest 2 are held. Its back is bare and relaxed. For this record DFT relaxed all but the 64 held atoms of the slab's 128 (Zn₆₄O₆₄), in a periodic cell of 12.23 by 12.23 Å at 116° (1.34 nm²) that is 30 Å high.", "dft": "Plane-wave PAW DFT in our DFT code, with a cutoff of 570 eV (around which the plane waves fade out), the Γ point alone, Gaussian smearing of 0.02 eV and a dipole correction. Each gas is one molecule in a box, at the same cutoff. Structures were converged on r²SCAN+rVV10's own forces, to 0.03 eV/Å unless a doubt says otherwise, by our optimiser, in which a learned potential only chooses the next point. Each energy is then a single point with a search for lower electronic states, magnetic ones included. The values in HSE06-D3(BJ), rev-vdW-DF2, RPBE and ωB97M-V are such single points on r²SCAN+rVV10's structures, and not those methods' own minima or saddles. RPBE has no dispersion term, so can put a state that dispersion binds, as it does a large adsorbed molecule, far too high.", "search": "Each changed surface was searched with the potential PET-MAD-S 1.6, learned from r²SCAN without spin, with D3(BJ) added, in 480 to 864 relaxations from random starts, short hot dynamics, ligands placed anew, hops of anions and hops of protons. Only forms in which every ligand is whole and bonded to the reacting atom, and no other metal atom has moved by over 1.6 Å, were counted. Those counts include a deeper search, from new starts and with more moves of anions, for the surface with 2 Cl and 1 N₂H₄ on its Zn atom and 2 H on its O atoms, the surface with 2 Cl and 2 N₂H₄ on its Zn atom and 2 H on its O atoms and the surface without its Zn atom and with 2 H in its place. Some of its starts had the Cl and OH where other ligands' searches had put them. The vacancy was also searched without the limit on moves, which gained 0.1 eV at most. Molecules' shapes and spins were searched with the learned potential OrbMol-v2. DFT relaxed the lowest one or few of each, and its own lowest is given. A lower form may exist.", "crystal": "The bulk crystal is ZnO in the space group P6_3mc, relaxed in r²SCAN+rVV10, with a 7×7×4 mesh of k-points."}, "known_errors": ["This sort of step hasn't been checked against measurements on surfaces.", "A search with twice the effort and another seed led DFT to a form of one of the changed surfaces over 0.1 eV lower in 11 of 46 repeated cases (by up to 1.33 eV). Those repeats were made without any deeper search. On halides, slabs with 1.5 to 2.1 times the atoms changed 12 cases' energies by 0.076 eV on average (2.1% of their mean size), and by at most 0.22. VASP, on the same structures and where it found the same total moments, changed 26 cases' energies by 0.035 eV on average (1.3% of their mean size), and by at most 0.18. A finer k-mesh changed 24 cases' energies by 0.007 eV on average (0.2% of their mean size), and by at most 0.08.", "With two or more ligands on the atom, one search alone can miss a far lower form. ", "Molecules and crystals passed our check of the changes between like cases, against measured or tabulated enthalpies, which include the vibrations that these energies lack. r²SCAN+rVV10's mean errors, with their shares of the enthalpies' mean size, were 0.17 eV (5%) for 19 sublimations of halides, 0.10 eV (9%) for 13 gaseous dimers and adducts, 0.31 eV (33%) for 9 gas reactions that each exchange two to four F for Cl (half of it from InF₃ alone) and 0.33 eV (35%) for 4 reactions that form gaseous acetylacetonates. In the first two groups its values mostly lie above the enthalpies. On r²SCAN+rVV10's structures the four shares were 4, 8, 50 and 52% in HSE06-D3(BJ); 11, 10, 39 and 46% in rev-vdW-DF2; 43, 42, 41 and 53% in RPBE; 4, 5, 35 and 24% in ωB97M-V.", "Energies are electronic ones, extrapolated to no smearing, with no zero-point, thermal or entropy terms and no spin–orbit coupling. They hold for this slab and coverage, and the slab's size wasn't varied for this case.", "These are differences between minima. No barrier was calculated, nor any decomposition of the ligands, and each gas is the one written molecule, though some would condense or form larger ones."], "values": [{"quantity": "energy to take up the last ligand", "definition": "[the surface with 2 Cl and 1 N₂H₄ on its Zn atom and 2 H on its O atoms] + N₂H₄ → [the surface with 2 Cl and 2 N₂H₄ on its Zn atom and 2 H on its O atoms]", "eV": {"r²SCAN+rVV10": -1.5, "HSE06-D3(BJ)": -1.4, "rev-vdW-DF2": -1.36, "RPBE": -0.8, "ωB97M-V": -1.44}, "agreement": "The 4 methods with dispersion agree on the sign, and span 0.14 eV, or 9% of r²SCAN+rVV10's value. RPBE, without dispersion, has the same sign as r²SCAN+rVV10."}, {"quantity": "energy for the atom to leave with its ligands", "definition": "[the surface with 2 Cl and 2 N₂H₄ on its Zn atom and 2 H on its O atoms] → [the surface without its Zn atom and with 2 H in its place] + ZnCl₂(N₂H₄)₂", "eV": {"r²SCAN+rVV10": 4.3, "HSE06-D3(BJ)": 4.27, "rev-vdW-DF2": 3.76, "RPBE": 1.93, "ωB97M-V": 4.25}, "agreement": "The 4 methods with dispersion agree on the sign, and span 0.54 eV, or 13% of r²SCAN+rVV10's value. RPBE, without dispersion, has the same sign as r²SCAN+rVV10."}, {"quantity": "energy of the whole removal from this site", "definition": "[the starting surface] + 2 HCl + 2 N₂H₄ → [the surface without its Zn atom and with 2 H in its place] + ZnCl₂(N₂H₄)₂", "eV": {"r²SCAN+rVV10": -3.28, "HSE06-D3(BJ)": -3.17, "rev-vdW-DF2": -3.07, "RPBE": -2.84, "ωB97M-V": -3.25}, "agreement": "The 4 methods with dispersion agree on the sign, and span 0.21 eV, or 6% of r²SCAN+rVV10's value. RPBE, without dispersion, has the same sign as r²SCAN+rVV10."}, {"quantity": "energy of the whole removal from the bulk crystal", "definition": "[one Zn atom's share of the bulk crystal] + 2 HCl + 2 N₂H₄ → ZnCl₂(N₂H₄)₂ + H₂O", "eV": {"r²SCAN+rVV10": -2.03, "HSE06-D3(BJ)": -2.01, "rev-vdW-DF2": -1.97, "RPBE": -2.08, "ωB97M-V": -1.99}, "agreement": "The 4 methods with dispersion agree on the sign, and span 0.06 eV, or 3% of r²SCAN+rVV10's value. RPBE, without dispersion, has the same sign as r²SCAN+rVV10."}], "notes": ["In the search for the surface with 2 Cl and 1 N₂H₄ on its Zn atom and 2 H on its O atoms, the learned potential met a form 0.64 eV below its own lowest, in which a ligand was no longer bonded to the reacting atom, and which DFT didn't calculate. That form was passed over, so the state may be metastable.", "With 2 Cl and 1 N₂H₄, 1 of the surface's own O has changed site. That state's energy includes this, on which the methods can differ much.", "With 2 Cl and 1 N₂H₄, a ligand is mainly bonded to a neighbouring Zn atom.", "In the search for the surface with 2 Cl and 2 N₂H₄ on its Zn atom and 2 H on its O atoms, the learned potential met a form 0.39 eV below its own lowest, in which a ligand was no longer bonded to the reacting atom, and which DFT didn't calculate. That form was passed over, so the state may be metastable.", "With 2 Cl and 2 N₂H₄, the Zn atom has moved 7.0 Å from its site, and is already partly removed."], "states": {"about": "All of these are r²SCAN+rVV10's, unless a key names another method. An atom's number is its place in the cell, and a bonded neighbour is any atom within about 1.3 times the sum of the covalent radii. A slab's gap and edges are those of the whole thin slab at its k-points, surface states and underside included, so they aren't the material's own. Where a molecule has no bound empty level, its LUMO is a state of its box. The dipole is the whole cell's, and is positive where its positive end is on top. Numbers differ from state to state. Positions are those of the reacting atom, its ligands and their bonded neighbours, or of the atoms around a vacancy, with the vacuum along +z.", "each": [{"state": "the starting surface", "formula": "Zn₆₄O₆₄", "bonded_neighbours_Å": {"Zn115": "O123 1.84, O107 1.91, O110 1.91"}, "bonds_that_tie_it_to_the_surface_Å": {"Zn115": [1.84, 1.91, 1.91]}, "bader_charges_e": {"Zn115": 1.25}, "gap_eV": {"r²SCAN+rVV10": 1.26, "HSE06-D3(BJ)": 2.55}, "band_edges_from_the_vacuum_eV": {"r²SCAN+rVV10": {"highest_filled": -5.91, "lowest_empty": -4.65}, "HSE06-D3(BJ)": {"highest_filled": -6.72, "lowest_empty": -4.17}}, "dipole_e_Å": -0.02, "positions_Å": "O107 -3.77 9.94 14.35; O110 -5.47 7.20 14.35; Zn115 -3.92 8.13 14.97; O123 -2.39 7.18 15.32"}, {"state": "the surface with 2 Cl and 1 N₂H₄ on its Zn atom and 2 H on its O atoms", "formula": "Zn₆₄N₂H₆O₆₄Cl₂", "other_starts_relaxed_by_dft_lie_higher_by_eV": [0.0, 0.0, 0.0], "bonded_neighbours_Å": {"Zn115": "O110 1.94, O107 1.99, N130 2.10, Cl138 2.64", "H136": "O123 0.96", "H137": "O126 1.03"}, "bonds_that_tie_it_to_the_surface_Å": {"Zn115": [1.94, 1.99]}, "ligands'_bonds_to_metal_atoms_Å": ["Cl: Cl129–Zn115 2.80, Cl129–Zn118 2.25", "N₂H₄: N130–Zn115 2.10, N131–Zn116 2.12", "Cl: Cl138–Zn99 2.36, Cl138–Zn102 2.34, Cl138–Zn115 2.64"], "rise_from_its_starting_place_Å": 0.5, "bader_charges_e": {"Zn115": 1.3, "Cl129": -0.68, "N130": -0.74, "Cl138": -0.65, "sum over the ligands": -1.15}, "gap_eV": {"r²SCAN+rVV10": 1.33, "HSE06-D3(BJ)": 2.62}, "dipole_e_Å": 0.45}, {"state": "the surface with 2 Cl and 2 N₂H₄ on its Zn atom and 2 H on its O atoms", "formula": "Zn₆₄N₄H₁₀O₆₄Cl₂", "other_starts_relaxed_by_dft_lie_higher_by_eV": [0.28, 0.66, 0.67, 1.58, 1.6, 1.68], "bonded_neighbours_Å": {"Zn115": "O125 1.92, N138 2.16, N132 2.18, Cl129 2.44, Cl130 2.46", "H131": "O128 0.96", "H144": "O123 0.97"}, "bonds_that_tie_it_to_the_surface_Å": {"Zn115": [1.92]}, "ligands'_bonds_to_metal_atoms_Å": ["Cl: Cl129–Zn115 2.44, Cl129–Zn120 2.37", "Cl: Cl130–Zn115 2.46, Cl130–Zn117 2.43", "N₂H₄: N132–Zn115 2.18, N133–Zn118 2.25", "N₂H₄: N138–Zn115 2.16, N139–Zn119 2.23"], "rise_from_its_starting_place_Å": 2.11, "bader_charges_e": {"Zn115": 1.24, "Cl129": -0.68, "Cl130": -0.69, "N132": -0.79, "N138": -0.81, "sum over the ligands": -1.11}, "gap_eV": {"r²SCAN+rVV10": 1.31, "HSE06-D3(BJ)": 2.6}, "band_edges_from_the_vacuum_eV": {"r²SCAN+rVV10": {"highest_filled": -4.19, "lowest_empty": -2.88}, "HSE06-D3(BJ)": {"highest_filled": -5.02, "lowest_empty": -2.41}}, "dipole_e_Å": 1.27, "positions_Å": "Zn115 -5.55 1.43 17.08; Zn117 -7.52 2.65 15.18; Zn118 -5.67 5.31 15.30; Zn119 -4.72 -2.66 15.31; Zn120 -3.04 0.08 15.19; O123 -9.29 -3.70 15.30; O125 -5.78 1.70 15.19; O128 -1.41 -1.05 15.28; Cl129 -3.22 0.82 17.44; Cl130 -7.91 2.02 17.49; H131 -1.12 -1.16 16.20; N132 -5.00 3.48 17.58; N133 -5.97 4.55 17.39; H134 -4.28 3.71 16.84; H135 -4.58 3.55 18.50; H136 -6.89 4.16 17.60; H137 -5.79 5.30 18.05; N138 -6.10 -0.62 17.43; N139 -5.15 -1.73 17.29; H140 -6.82 -0.78 16.66; H141 -6.55 -0.69 18.34; H142 -5.43 -2.49 17.90; H143 -4.25 -1.39 17.62; H144 -10.10 -3.18 15.18"}, {"state": "N₂H₄", "formula": "N₂H₄", "other_starts_relaxed_by_dft_lie_higher_by_eV": [0.12], "bader_charges_e": {"N1": -0.69}}, {"state": "the surface without its Zn atom and with 2 H in its place", "formula": "Zn₆₃H₂O₆₄", "other_starts_relaxed_by_dft_lie_higher_by_eV": [0.09, 0.2], "bonded_neighbours_Å": {"H128": "O122 0.96", "H129": "O110 0.98", "O107": "Zn115 1.88, Zn104 1.93, Zn83 1.93", "O110": "H129 0.98, Zn117 1.96, Zn103 2.04, Zn86 2.06", "O122": "H128 0.96, Zn102 1.93, Zn99 1.94"}, "gap_eV": {"r²SCAN+rVV10": 1.29, "HSE06-D3(BJ)": 2.58}, "dipole_e_Å": 0.09, "positions_Å": "O107 -3.80 9.80 14.37; O110 -5.43 7.28 14.33; O122 -2.07 6.98 15.39; H128 -2.56 7.30 16.15; H129 -4.73 7.89 14.66"}, {"state": "ZnCl₂(N₂H₄)₂", "formula": "ZnN₄H₈Cl₂", "other_starts_relaxed_by_dft_lie_higher_by_eV": [0.04], "bonded_neighbours_Å": {"Zn1": "N4 2.10, N10 2.13, Cl2 2.16, Cl3 2.21"}, "bader_charges_e": {"Zn1": 1.17, "Cl2": -0.68, "Cl3": -0.69, "N4": -0.76, "N10": -0.74}, "homo_lumo_gap_eV": {"r²SCAN+rVV10": 5.56, "HSE06-D3(BJ)": 6.0}, "positions_Å": "Zn1 9.23 7.80 9.92; Cl2 9.46 6.39 11.52; Cl3 9.60 9.94 9.54; N4 9.85 6.98 8.08; N5 10.95 7.71 7.50; H6 9.02 6.98 7.49; H7 10.15 6.02 8.22; H8 10.88 7.67 6.49; H9 10.83 8.67 7.79; N10 7.16 7.80 9.43; N11 7.02 8.37 8.11; H12 6.79 6.85 9.41; H13 6.65 8.32 10.14; H14 6.06 8.67 7.96; H15 7.61 9.21 8.13"}, {"state": "HCl", "formula": "HCl", "bonded_neighbours_Å": {"H1": "Cl2 1.28"}, "bader_charges_e": {"H1": 0.29, "Cl2": -0.29}}, {"state": "H₂O", "formula": "H₂O", "bonded_neighbours_Å": {"H1": "O2 0.96"}, "bader_charges_e": {"H1": 0.57, "O2": -1.14}}]}, "run_times": ["r²SCAN+rVV10 relaxation in our DFT code, with the learned potential PET-MAD choosing the steps, 19 runs (128 to 144 atoms): 30 to 265 s each on 16 vCPUs (AMD EPYC, AMD EPYC 9755, Intel Xeon).", "r²SCAN+rVV10 single point in our DFT code, with a search for lower electronic states, 19 runs (128 to 144 atoms): 63 to 394 s each on 16 vCPUs (AMD EPYC, AMD EPYC 9755, Intel Xeon, Intel Xeon 6975P-C).", "search for low forms with the learned potential PET-MAD and D3(BJ), 22 runs (129 to 156 atoms): 736 to 4,047 s each on 16 vCPUs (AMD EPYC, Intel Xeon).", "search for low forms with the learned potential PET-MAD and D3(BJ), 3 runs (128 to 129 atoms): 1,437 to 2,413 s each on 32 vCPUs (AMD EPYC).", "rev-vdW-DF2 single point in our DFT code, with a search for lower electronic states, 5 runs (128 to 144 atoms): 40 to 156 s each on 16 vCPUs (AMD EPYC, AMD EPYC 9755).", "RPBE single point in our DFT code, with a search for lower electronic states, 5 runs (128 to 144 atoms): 31 to 127 s each on 16 vCPUs (AMD EPYC, AMD EPYC 9755, Intel Xeon).", "HSE06-D3(BJ) single point in our DFT code, with a search for lower electronic states, 2 runs (128 to 129 atoms): 13 to 17 s each on one H200.", "ωB97M-V single point in our DFT code, with a search for lower electronic states, 2 runs (128 to 144 atoms): 30 to 44 s each on one H100.", "HSE06-D3(BJ) single point in our DFT code, with a search for lower electronic states (138 atoms): 309 s on 16 vCPUs (AMD EPYC).", "ωB97M-V single point in our DFT code, with a search for lower electronic states (138 atoms): 2,140 s on 16 vCPUs (Intel Xeon).", "HSE06-D3(BJ) single point in our DFT code, with a search for lower electronic states, 2 runs (129 to 144 atoms): 20 to 26 s each on one H100.", "search for a molecule's low forms with the learned potential OrbMol-v2, 4 runs (2 to 15 atoms): 8 to 71 s each on 8 vCPUs (AMD EPYC).", "r²SCAN+rVV10 relaxation of a molecule in our DFT code, with the learned potential OrbMol-v2 choosing the steps, 6 runs (2 to 15 atoms): 13 to 39 s each on 16 vCPUs (AMD EPYC, Intel Xeon).", "r²SCAN+rVV10 single point of a molecule in our DFT code, with a search for lower electronic states, 6 runs (2 to 15 atoms): 27 to 112 s each on 8 vCPUs (AMD EPYC, Intel Xeon).", "rev-vdW-DF2 single point of a molecule in our DFT code, with a search for lower electronic states, 4 runs (2 to 15 atoms): 18 to 96 s each on 8 vCPUs (AMD EPYC, Intel Xeon).", "RPBE single point of a molecule in our DFT code, with a search for lower electronic states, 4 runs (2 to 15 atoms): 9 to 57 s each on 8 vCPUs (AMD EPYC, Intel Xeon).", "HSE06-D3(BJ) single point of a molecule in our DFT code, with a search for lower electronic states, 3 runs (2 to 6 atoms): 17 to 21 s each on 8 vCPUs (AMD EPYC).", "ωB97M-V single point of a molecule in our DFT code, with a search for lower electronic states, 3 runs (2 to 6 atoms): 60 to 74 s each on 8 vCPUs (AMD EPYC).", "ωB97M-V single point in our DFT code, with a search for lower electronic states, 2 runs (129 atoms): 30 to 35 s each on one H200.", "HSE06-D3(BJ) single point of a molecule in our DFT code, with a search for lower electronic states (15 atoms): 37 s on 16 vCPUs (AMD EPYC).", "ωB97M-V single point of a molecule in our DFT code, with a search for lower electronic states (15 atoms): 81 s on 16 vCPUs (AMD EPYC).", "r²SCAN+rVV10 single point of the bulk crystal in our DFT code, with a search for lower electronic states (4 atoms): 4 s on 16 vCPUs (AMD EPYC).", "rev-vdW-DF2 single point of the bulk crystal in our DFT code, with a search for lower electronic states (4 atoms): 4 s on 16 vCPUs (AMD EPYC).", "RPBE single point of the bulk crystal in our DFT code, with a search for lower electronic states (4 atoms): 4 s on 16 vCPUs (AMD EPYC).", "HSE06-D3(BJ) single point of the bulk crystal in our DFT code, with a search for lower electronic states (4 atoms): 14 s on one H200.", "ωB97M-V single point of the bulk crystal in our DFT code, with a search for lower electronic states (4 atoms): 14 s on one H100."]}